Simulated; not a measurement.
{"formula": "MgGa2As2", "space_group": "R-3m", "property": "relaxed structure and formation energy", "method": {"name": "r²SCAN", "program": "dft", "known_error": "On compounds other than oxides and halides in our tests, it missed measured formation enthalpies by 0.06 eV per atom and volumes by 1.6% on average. Its competing phases and elements may have used any of our builds. Put on one zero, their energies agreed within 0.13 meV per atom in nine of ten, but about one magnetic run in fifty ended in another state."}, "notes": ["A learned potential took the relaxation's first steps, and DFT finished it. No distortion of lower symmetry was looked for, except any that an order of spins or orbitals brings, so the crystal may be unstable against one.", "The hull is built from a list of measured and predicted phases of these elements, in the same method. Most of those were relaxed by a learned potential and then loosely by DFT, which in a few left the potential's cell as it was.", "The states at the Fermi level are averaged over about 0.1 eV."], "structure": {"cell": {"a": 3.887, "c": 24.293}, "sites": [["Mg", "3a", 0, 0, 0], ["Ga", "6c", 0, 0, 0.4497], ["As", "6c", 0, 0, 0.2624]], "relaxed_in": "r²SCAN", "before_relaxation": {"source": "a guess, made by putting other elements into another crystal's structure, and relaxing or resizing it with learned potentials", "space_group": "R-3m", "cell": {"a": 3.886, "c": 24.287}, "sites": [["Mg", "3a", 0, 0, 0], ["Ga", "6c", 0, 0, 0.4497], ["As", "6c", 0, 0, 0.2624]]}}, "values": {"formation_energy_eV_per_atom": -0.425, "energy_above_hull_meV_per_atom": 82, "cohesive_energy_eV_per_atom": 3.05, "band_gap_eV": 0.0, "states_at_fermi_level_per_eV_per_atom": 0.07, "unenhanced_sommerfeld_coefficient_mJ_per_K2_per_mol_of_atoms": 0.15, "density_g_per_cm3": 4.91, "volume_Å3_per_atom": 21.19, "magnetic_order": "none", "dimensions_of_bonding": 3, "is_polar": false, "nearest_neighbours_Å": {"Ga–Ga": 2.45, "Ga–As": 2.5, "Mg–As": 2.83}, "neighbours": {"Mg": "6 As at 2.83 Å [MgAs₆ octahedron, angles 87 to 93°]", "Ga": "1 Ga at 2.45 Å and 3 As at 2.50 Å [GaAs₃, with angles of 102°]", "As": "3 Ga at 2.50 Å and 3 Mg at 2.83 Å"}, "shortest_distances_of_other_pairs_Å": {"Mg–Ga": 3.61, "Mg–Mg": 3.89}, "lowest_mixture_of_other_formulas": [{"formula": "GaAs", "space_group": "F-43m", "share_of_atoms": 0.533, "formation_energy_eV_per_atom": -0.454, "structure_is_from": "the Materials Project"}, {"formula": "Mg3As2", "space_group": "Ia-3", "share_of_atoms": 0.333, "formation_energy_eV_per_atom": -0.794, "structure_is_from": "the Materials Project"}, {"formula": "Ga", "share_of_atoms": 0.133}], "energy_above_that_mixture_meV_per_atom": 82}, "notes_on_the_results": {"notes": ["Through its 6 As, Mg shares edges with 6 Mg and 6 Ga, and corners with 6 Ga. Through its 3 As, Ga shares edges with 3 Mg, and corners with 3 Mg and 6 Ga (Ga–As–Ga 102°).", "The formation energy is relative to hcp Mg, α-Ga and black As (not its usual form).", "Learned potentials relaxed some other structures of this formula and put them higher, and DFT didn't calculate them, so one may still be lower. The nearest is in space group P2/m, and is estimated to lie about 25 meV per atom higher.", "The relaxed crystal is itself among the listed phases, one built by analogy with a form of CaGa₂As₂.", "No moments survive from a start with parallel spins.", "Its electrons could fill whole bands, but these overlap the next by at least 0.99 eV."]}, "run_times": {"relaxation_and_ground_state": ["The learned potential PET-MAD, first guess at the structure, which DFT may not use (5 atoms): 14 s on 4 vCPUs (AMD EPYC).", "r²SCAN single point, 4 runs (5 atoms): from 8 s (100 k-points, spin-polarised) to 13 s (968 k-points) on 4 vCPUs (Intel Xeon), summing to 41 s.", "r²SCAN relaxation, 2 runs (5 atoms): 10 s (242 k-points, 3 steps) and 15 s (432 k-points, 5 steps) on 4 vCPUs (Intel Xeon).", "r²SCAN single point with band energies (5 atoms, 400 k-points, bands at 276 k-points): 21 s on 4 vCPUs (Intel Xeon).", "Together these used 6.7 vCPU-minutes."]}}